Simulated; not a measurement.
{"property": "how strain changes a hop's barrier", "host": "α-Al2O3", "formula": "Al2O3", "defect": "an interstitial Br", "symbol": "Br_i", "method": "Plane-wave PAW DFT, in a supercell of 190 sites with one k-point away from Γ, Gaussian smearing of 0.01 eV and no symmetry, at 0 K and without vibrations, dispersion or spin–orbit coupling. The starts are the lowest form and the highest saddle of the lowest path for long-range travel that a search with elastic bands had found in r²SCAN, without strain and with an older build. r²SCAN relaxed the atoms to 0.005 eV/Å without strain, and to 0.01 at each strain of the series. The saddle, to twice those forces, came from a minimum-mode search that tested its curvature and order once but not its ends, and was mostly followed by relaxations across that mode and our own Newton steps along it. HSE06 and PBEsol each moved the atoms again, without strain. Each method has its own lattice and elastic constants, and its cutoff's middle is 570 eV in r²SCAN, 510 eV in HSE06 and 510 eV in PBEsol. Each relaxed cell was searched for lower electronic states. A strained one starts from the unstrained structure and magnetic order, so another form may come lower under strain. Dipoles come from the stress less the perfect supercell's, averaged over the defect's own symmetry. Charged formation energies have Kumagai and Oba's correction, with r²SCAN's static permittivity and its slope in the strain. Their dipoles take the band edge's own slope, in place of the program's estimated offset. A barrier is a plain difference of energies.", "known_error": "This kind missed its check against measurements. The main methods missed five measured migration volumes, all small, by 93% of their mean size on average. Only one was in a host with a gap, germanium, where r²SCAN has the right sign but over twice the size. No saddle's anisotropy was checked. A migration volume can depend on the supercell's size, mostly in oxides and Ge. In r²SCAN a larger supercell changed 13 of 77 migration volumes by over 10% and 0.5 Å³, with a median of 19% among those. Ten of them were among the 32 in oxides, and two among the five in Ge.", "definitions": "Strain and stress are positive in tension. The conventional cell's a lies along x and its b in the plane of x and y, and tensors are listed as xx, yy, zz, yz, xz and xy. The elastic dipole is minus the formation energy's slope in the strain, with the atoms' chemical potentials fixed. The relaxation volume is that energy's slope in the pressure, where 1 Å³ is 6.24 meV/GPa. It's the crystal's change of volume at a fixed number of sites. An atom's listed neighbours are only its nearest, and may leave out bonds that are over about a tenth longer. A charged defect's values depend on where its electrons go, and have the Fermi level tied to the valence band's top unless they name the conduction band. Where a strain splits either edge, dipoles and slopes take its mean. The barrier is the saddle's energy over the lowest form's, which needn't lie beside it, and leaves out the defect's formation. The migration dipole is the saddle's less the mean over the lowest form's orientations, and a positive migration volume means that pressure raises the barrier. Under biaxial strain the crystal is a film on the named plane with a free face, and under uniaxial stress a bar along the named direction with free sides, both by linear elasticity. Slopes are for the printed orientation under each equivalent plane or direction. The series takes at each sign the one that lowers the energy most, as if the defect could turn, and does so for the form and the saddle separately, so it gives the easiest copy of this hop, which needn't be enough for long-range travel. The barrier's slopes hold only while a strain splits the lowest form's orientations by less than kT.", "notes": ["In its lowest form the added Br has taken a site of O, and the lattice nearby has made room for the O that it ousted.", "Another saddle on the path lay within 0.15 eV of this one, and could become the highest under strain.", "Another form lay within 0.15 eV of the lowest, and could fall below it under strain.", "This charge needn't be the stable one at a given Fermi level.", "The series changes the barrier by more than the margin at which the search met another path's top. No such rival was strained, so at the larger strains this needn't be the barrier to travel.", "At a biaxial strain of +2% in r²SCAN, the saddle may have changed its form, as an atom moved 0.39 Å and its energy is 26 meV lower than the stresses account for."], "host_crystal": {"space_group": "R-3c", "a_b_c_Å": {"r²SCAN": [4.759, 4.759, 12.996], "HSE06": [4.753, 4.753, 12.98], "PBEsol": [4.774, 4.774, 13.014]}, "volume_per_atom_Å3": {"r²SCAN": 8.5, "HSE06": 8.46, "PBEsol": 8.56}, "bulk_modulus_GPa": {"r²SCAN": 255, "HSE06": 258, "PBEsol": 242}, "elastic_constants_in_r²SCAN_GPa": {"C11": 499, "C12": 162, "C13": 119, "C14": 22, "C24": -22, "C33": 503, "C44": 150, "C56": 22, "C66": 168}, "band_gap_eV": {"r²SCAN": 7.15, "HSE06": 8.17, "PBEsol": 6.04}, "gap_under_pressure_meV_per_GPa": {"r²SCAN": 49.6, "HSE06": 51.3, "PBEsol": 49.4}}, "lowest_form": {"charge": 1, "net_spin_μB": 0, "structure_in_r²SCAN": {"point_group_within_0.1_Å": "1", "in_words": "One Br has 4 Al at 2.23 to 2.36 Å, and lies 0.18 Å from a site of O, which in the perfect crystal has 4 neighbours at a mean 1.91 Å. One O has 1 O at 1.42 Å and 3 Al at 1.84 to 1.97 Å, and lies 0.62 Å from a site of O, which in the perfect crystal has 4 neighbours at a mean 1.91 Å. One O has 1 O at 1.42 Å, 1 Al at 1.75 Å and 1 Al at 1.91 Å, and lies 0.83 Å from a site of O, which in the perfect crystal has 4 neighbours at a mean 1.91 Å. The host's other largest moves are Al by 0.53 Å, Al by 0.42 Å and Al by 0.37 Å.", "nearest_atoms_Å": ["Br -0.52 0.92 1.48", "O 0.88 -0.14 -0.65", "O -0.36 -0.79 -0.83", "Al -1.73 -0.64 0.25", "Al 1.11 0.98 -2.09", "Al 1.52 1.06 0.61", "Al 1.03 -1.91 -1.50", "Al -1.48 2.60 2.58", "Al -1.44 -0.54 3.08"]}, "Bader_charges_and_volumes_in_r²SCAN": "Br -0.89 e and 18.8 Å³; O -0.97 e and 8.5 Å³; O -0.86 e and 9.1 Å³; the perfect host's Al +2.60 e and 3.1 Å³; the perfect host's O -1.73 e and 12.1 Å³", "elastic_dipole_eV": {"r²SCAN": [42.6, 40.2, 43.0, 5.7, -9.0, 4.7], "HSE06": [42.0, 40.2, 42.5, 5.6, -9.2, 4.8], "PBEsol": [39.3, 37.5, 40.5, 5.5, -8.7, 4.2]}, "relaxation_volume_Å3": {"r²SCAN": 26.3, "HSE06": 25.9, "PBEsol": 26.0}, "relaxation_volume_with_the_Fermi_level_at_the_conduction_band_Å3": {"r²SCAN": 34.3, "HSE06": 34.1, "PBEsol": 33.9}}, "saddle": {"charge": 1, "net_spin_μB": 0, "structure_in_r²SCAN": {"point_group_within_0.1_Å": "1", "in_words": "One Br lies between the sites, with 2 O at 1.88 to 1.89 Å, 1 Al at 2.21 Å and 3 Al at 2.41 to 2.62 Å. One Al lies between the sites, with 2 O at 1.69 to 1.72 Å, 1 O at 1.99 Å and 1 Br at 2.21 Å. One O has 1 Al at 1.81 Å, 1 Br at 1.89 Å and 2 Al at 1.97 to 1.99 Å, and lies 0.79 Å from a site of O, which in the perfect crystal has 4 neighbours at a mean 1.91 Å. A site of Al, which in the perfect crystal has 6 neighbours at a mean 1.91 Å, is empty, with 1 O at 1.86 Å, 3 O at 2.05 to 2.13 Å and 2 O at 2.28 to 2.40 Å from its middle. The host's other largest moves are O by 0.45 Å and O by 0.32 Å.", "nearest_atoms_Å": ["Al -1.06 0.10 -0.24", "O 0.77 0.24 -1.02", "Br 0.84 -0.47 0.72", "O -1.52 1.72 -0.31", "O -1.41 -1.58 -0.38", "Al 1.83 1.53 -1.71", "O -1.95 0.12 1.77", "O 0.23 -1.37 2.25", "Al 1.84 -1.37 -1.37", "O 0.28 1.55 2.12", "Al 1.84 1.66 1.24", "Al 1.96 -1.30 2.94"]}, "Bader_charges_and_volumes_in_r²SCAN": "Br +0.10 e and 14.8 Å³; Al +2.57 e and 3.3 Å³; O -1.43 e and 9.8 Å³", "elastic_dipole_eV": {"r²SCAN": [22.8, 42.9, 53.9, 8.3, 7.6, 1.5], "HSE06": [22.5, 42.5, 53.4, 8.6, 7.6, 1.6], "PBEsol": [21.3, 40.0, 49.8, 7.4, 6.9, 1.2]}, "relaxation_volume_Å3": {"r²SCAN": 25.3, "HSE06": 24.8, "PBEsol": 24.9}, "relaxation_volume_with_the_Fermi_level_at_the_conduction_band_Å3": {"r²SCAN": 33.3, "HSE06": 33.1, "PBEsol": 32.8}}, "hop": {"largest_moves_between_its_ends": "Al by (0.8, 0.1, -1.4) Å", "barrier_eV": {"r²SCAN": 1.53, "HSE06": 1.62, "PBEsol": 1.16}, "migration_dipole_eV": {"r²SCAN": [-18.6, 1.5, 10.8, 8.3, 7.6, 1.5], "HSE06": [-18.6, 1.4, 10.9, 8.6, 7.6, 1.6], "PBEsol": [-17.1, 1.6, 9.3, 7.4, 6.9, 1.2]}, "migration_volume_Å3": {"r²SCAN": -1.0, "HSE06": -1.0, "PBEsol": -1.1}, "slopes_of_the_barrier": {"meV_per_%_of_biaxial_strain": {"(0 0 1)": {"r²SCAN": 222, "HSE06": 225, "PBEsol": 202}}, "meV_per_%_of_strain_under_uniaxial_stress": {"[1 0 0]": {"r²SCAN": 224, "HSE06": 225, "PBEsol": 205}, "[0 1 0]": {"r²SCAN": 10, "HSE06": 12, "PBEsol": 7}, "[1 1 0]": {"r²SCAN": 1, "HSE06": 0, "PBEsol": 1}}}, "classical_rates_with_an_assumed_prefactor_of_1e13_per_s": {"at_400_°C": {"log10_of_hops_per_s": {"r²SCAN": 1.5, "HSE06": 0.8, "PBEsol": 4.3}, "factor_at_1_GPa_of_pressure": {"r²SCAN": 1.1, "HSE06": 1.1, "PBEsol": 1.1}, "range_of_the_methods_in_decades": 3.4}, "at_1000_°C": {"log10_of_hops_per_s": {"r²SCAN": 6.9, "HSE06": 6.6, "PBEsol": 8.4}, "factor_at_1_GPa_of_pressure": {"r²SCAN": 1.1, "HSE06": 1.1, "PBEsol": 1.1}, "range_of_the_methods_in_decades": 1.8}}}, "agreement_of_the_methods": "Each of the defect's volumes and slopes has 3 methods. Of the 8 that aren't close to zero, they agree on every sign, and their range is a median 4% of the largest size.", "series_in_r²SCAN": {"hydrostatic_pressure": {"volume_change_%": [-1.5, 0.0, 1.5], "pressure_GPa": [3.96, 0.0, -3.71], "lowest_form": {"mean_distance_from_Br_to_its_4_nearest_Al_Å": [2.272, 2.284, 2.296]}, "saddle": {"mean_distance_from_Br_to_its_2_nearest_O_Å": [1.876, 1.88, 1.884]}, "barrier_eV": [1.508, 1.534, 1.558]}, "biaxial_strain_on_(0 0 1)": {"strain_%": [-2.0, -1.0, 0.0, 1.0, 2.0], "stress_GPa": [-12.97, -6.27, 0.0, 5.85, 11.31], "volume_change_per_unit_strain": 1.53, "lowest_form": {"mean_distance_from_Br_to_its_4_nearest_Al_Å": [2.257, 2.271, 2.284, 2.298, 2.312]}, "saddle": {"mean_distance_from_Br_to_its_2_nearest_O_Å": [1.874, 1.877, 1.88, 1.884, 1.923]}, "barrier_eV": [1.028, 1.296, 1.534, 1.738, 1.83]}, "uniaxial_stress_along_[1 0 0]_unless_another_is_named": {"strain_%": [-1.0, 0.0, 1.0], "stress_GPa": [-4.31, 0.0, 4.23], "volume_change_per_unit_strain": 0.54, "lowest_form": {"direction": ["[0 1 0]", null, "[1 1 0]"], "mean_distance_from_Br_to_its_4_nearest_Al_Å": [2.281, 2.284, 2.291]}, "saddle": {"direction": ["[1 0 0]", null, "[1 1 0]"], "mean_distance_from_Br_to_its_2_nearest_O_Å": [1.879, 1.88, 1.877]}, "barrier_eV": [1.376, 1.534, 1.597]}}, "run_times": ["r²SCAN relaxation and search for lower states of the perfect supercell, in the DFT code (190 atoms): 118 s on 8 vCPUs (AMD EPYC).", "r²SCAN relaxation and search for lower states, in the DFT code (191 atoms): 327 s on 8 vCPUs (Intel Xeon).", "r²SCAN relaxations and searches for lower states under strain of the perfect supercell, in the DFT code, 5 runs (190 atoms): 191 to 291 s each on 8 vCPUs (AMD EPYC).", "r²SCAN relaxations and searches for lower states under strain, in the DFT code (191 atoms): 1,258 s on 8 vCPUs (Intel Xeon).", "r²SCAN saddle search and search for lower states, in the DFT code (191 atoms): 923 s on 8 vCPUs (Intel Xeon).", "r²SCAN saddle searches and searches for lower states under strain, in the DFT code (191 atoms): 1,945 s on 8 vCPUs (Intel Xeon).", "HSE06 relaxation and search for lower states of the perfect supercell, in the DFT code (190 atoms): 35 s on one H200.", "HSE06 relaxation and search for lower states, in the DFT code (191 atoms): 28 s on one H100.", "HSE06 saddle search and search for lower states, in the DFT code (191 atoms): 28 s on one H100.", "PBEsol relaxation and search for lower states of the perfect supercell, in the DFT code (190 atoms): 55 s on 8 vCPUs (AMD EPYC).", "PBEsol relaxation and search for lower states, in the DFT code (191 atoms): 79 s on 8 vCPUs (Intel Xeon).", "PBEsol saddle search and search for lower states, in the DFT code (191 atoms): 96 s on 8 vCPUs (Intel Xeon)."]}